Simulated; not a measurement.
{"formula": "CuGeSe3", "space_group": "C2/m", "property": "one free layer's structure and bands, and the energy to peel it off the crystal", "method": {"name": "r²SCAN+rVV10", "program": "dft", "known_error": "Layers with moments or a Hubbard U are all but untested against measurement, and in our tests of r²SCAN+rVV10 on others its exfoliation energies lay within the wide scatter of measurements for three crystals and 35% under the one measurement for a fourth, and of gapless layers only graphene has been compared, whose work function it put 0.3 eV too low."}, "notes": ["The layer's values leave out spin–orbit coupling.", "r²SCAN can give a metal moments that the real one lacks, so the layer's may be false, and so may the bands that it has with them.", "The shortest contact between the crystal's layers is Se–Se.", "The layer was relaxed with about 14 Å of vacuum between its images, keeping its symmetry, and wasn't tested for distortions or unstable vibrations. Its cell is converged to about 0.3% by its stress, with any steps made between relaxations in fixed cells.", "The space group and the ground state are the bulk crystal's, as are the sizes of the errors in the later notes, though their warnings about the method hold for the layer too."], "caution": "Some of these results are doubtful; see the notes after them.", "structure": {"free_layer": {"layer_group_in_its_standard_setting": "c2/m11", "cell": {"a": 3.597, "b": 6.679, "gamma": 105.62}, "columns": ["element", "x", "y", "height_Å", "moment_within_its_sphere_μB"], "atoms": [["Cu", 0.1469, 0.2939, -0.985, 0.13], ["Cu", 0.8531, 0.7061, 0.985, 0.13], ["Ge", 0.4496, 0.8992, -2.763, 0.0], ["Ge", 0.5504, 0.1008, 2.763, 0.0], ["Se", 0.8944, 0.7888, -4.13, 0.02], ["Se", 0.6328, 0.2656, -2.59, 0.06], ["Se", 0.3569, 0.7138, -0.668, 0.06], ["Se", 0.6431, 0.2862, 0.668, 0.06], ["Se", 0.3672, 0.7343, 2.59, 0.06], ["Se", 0.1056, 0.2112, 4.13, 0.02]], "relaxed_in": "r²SCAN+rVV10"}, "bulk_crystal": {"cell": {"a": 12.863, "b": 3.616, "c": 9.907, "beta": 95.34}, "sites": [["Cu", "4i", 0.1424, 0, 0.3988], ["Ge", "4i", 0.43, 0, 0.2212], ["Se", "4i", 0.1356, 0, 0.9173], ["Se", "4i", 0.3533, 0, 0.4342], ["Se", "4i", 0.3848, 0, 0.7621]], "relaxed_in": "r²SCAN+rVV10", "starting_structure": "a calculated one from the Alexandria database"}}, "values": {"exfoliation_energy_meV_per_Å2": 21.6, "exfoliation_energy_meV_per_atom": 50, "layer_band_gap_eV": 0.0, "layer_states_at_fermi_level_per_eV_per_atom": 0.32, "layer_work_function_eV": 5.34, "layer_magnetic_order": "ferromagnetic", "layer_net_moment_μB_per_formula_unit": 0.37, "layer_thickness_between_outermost_nuclei_Å": 8.26, "layer_strain_when_freed_percent": {"least": -0.5, "greatest": 0.0}, "layer_spacing_in_the_crystal_Å": 9.86, "shortest_contact_between_layers_Å": 3.69}, "ground_state": {"method": "r²SCAN+rVV10", "program": "dft", "energy_above_hull_meV_per_atom": 62, "magnetic_order": "none"}, "notes_on_the_results": {"notes": ["Unlike the crystal, the free layer has moments, from a start with parallel spins, which alone was tried."]}, "run_times": {"this_property": ["r²SCAN+rVV10 single point, 10 runs (10 atoms): from 22 s (135 k-points, cell with vacuum) to 44 s (945 k-points) on 16 vCPUs (AMD EPYC), summing to 5.9 min.", "r²SCAN+rVV10 relaxation in a fixed cell, 4 runs (10 atoms, 135 k-points, spin-polarised, cell with vacuum): from 35 s (4 steps) to 58 s (6 steps) on 16 vCPUs (AMD EPYC), summing to 3.3 min.", "r²SCAN+rVV10 single point with band energies (10 atoms, 144 k-points, bands at 125 k-points, spin-polarised, cell with vacuum): 64 s on 16 vCPUs (AMD EPYC).", "Together these used 2.8 vCPU-hours."]}}